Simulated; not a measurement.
{"formula": "La2Pd3Si3", "space_group": "Pmmn", "property": "Bader charges", "method": {"name": "r²SCAN, with Bader's analysis of the density", "program": "our DFT code", "known_error": "In our tests on over 100 crystals, our DFT code's and VASP's mean charges of an element differed by 0.01 e in the median, and by about 0.3 e at most, in perchlorates, where our DFT code's match a calculation with all the electrons."}, "notes": ["Sites are numbered by element in the order of the structure's list, and are given only where an element's atoms differ by 0.05 e or more.", "A Bader charge is not an oxidation state: in a salt it's usually smaller, and in an alloy it also counts how the atoms share the space.", "Our own script averages the atoms' charges, and gives any maximum of the density on a bond between two like atoms of a non-metal or metalloid to those atoms.", "Electrons between the atoms, as in an electride, count as an atom's unless the density has a maximum there."], "structure": {"origin_choice": 2, "cell": {"a": 4.283, "b": 4.269, "c": 17.327}, "sites": [["La", "2a", 0.25, 0.25, 0.147], ["La", "2b", 0.25, 0.75, 0.3546], ["Pd", "2a", 0.25, 0.25, 0.5022], ["Pd", "2a", 0.25, 0.25, 0.7856], ["Pd", "2b", 0.25, 0.75, 0.0027], ["Si", "2a", 0.25, 0.25, 0.9272], ["Si", "2b", 0.25, 0.75, 0.5728], ["Si", "2b", 0.25, 0.75, 0.7121]], "relaxed_in": "r²SCAN", "starting_structure": "a calculated one from the Open Quantum Materials Database"}, "values": {"mean_charges_e": {"La": 1.59, "Pd": -0.89, "Si": -0.17}, "charges_of_unlike_sites_e": {"Pd1": -0.78, "Pd2": -1.07, "Pd3": -0.82, "Si1": 0.15, "Si2": 0.01, "Si3": -0.66}, "mean_basin_volumes_Å3": {"La": 21.4, "Pd": 20.7, "Si": 17.8}}, "ground_state": {"method": "r²SCAN", "program": "our DFT code", "energy_above_hull_meV_per_atom": 0, "magnetic_order": "none"}, "run_times": {"this_property": ["Our DFT code, r²SCAN single point with Bader charges (16 atoms, 256 k-points): 30 s on 16 vCPUs (AMD EPYC)."]}}